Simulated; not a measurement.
{"property": "how strain changes a point defect's energies", "host": "B2 NiAl", "formula": "NiAl", "defect": "Be on a site of Al", "symbol": "Be_Al", "method": "Plane-wave PAW DFT, in a supercell of 128 sites with 6×6×6 k-points, Methfessel–Paxton smearing of 0.2 eV and the defect's own symmetry, at 0 K and without vibrations, dispersion or spin–orbit coupling. It started on that site and was rattled and relaxed, and no other site was searched. PBEsol relaxed the atoms to 0.005 eV/Å without strain, and to 0.01 at each strain of the series. r²SCAN and RPBE each moved the atoms again, without strain. Each method has its own lattice and elastic constants, and its cutoff's middle is 390 eV in PBEsol, 570 eV in r²SCAN and 390 eV in RPBE. Each relaxed cell was searched for lower electronic states of that symmetry. A strained one starts from the unstrained structure and magnetic order, so another form may come lower under strain. Dipoles come from the stress less the perfect supercell's, averaged over the defect's own symmetry.", "known_error": "On about 4×4×4 k-points the main method (PBEsol, or RPBE in Fe, Co and Ni) missed 63 measured volumes of solutes and vacancies in elemental metals by just over 25% of their mean size on average, with every clear sign right, which narrowly fails a mark that was set beforehand. It was worst in iron and for both vacancies that were checked, whose contractions came out about twice the measured ones. No compound was checked. The series' departures from straight lines depend on the k-mesh, and are unsure.", "definitions": "Strain and stress are positive in tension. The conventional cell's a lies along x and its b in the plane of x and y, and tensors are listed as xx, yy, zz, yz, xz and xy. The elastic dipole is minus the formation energy's slope in the strain, with the atoms' chemical potentials fixed. The relaxation volume is that energy's slope in the pressure, where 1 Å³ is 6.24 meV/GPa. It's the crystal's change of volume at a fixed number of sites. An atom's listed neighbours are only its nearest, and may leave out bonds that are over about a tenth longer. Under biaxial strain the crystal is a film on the named plane with a free face, and under uniaxial stress a bar along the named direction with free sides, both by linear elasticity.", "notes": [], "host_crystal": {"space_group": "Pm-3m", "a_b_c_Å": {"PBEsol": [2.862, 2.862, 2.862], "r²SCAN": [2.864, 2.864, 2.864], "RPBE": [2.916, 2.916, 2.916]}, "volume_per_atom_Å3": {"PBEsol": 11.72, "r²SCAN": 11.74, "RPBE": 12.4}, "bulk_modulus_GPa": {"PBEsol": 173, "r²SCAN": 176, "RPBE": 149}, "elastic_constants_in_PBEsol_GPa": {"C11": 225, "C12": 147, "C44": 128}}, "structure_in_PBEsol": {"point_group_within_0.04_Å": "m-3m", "in_words": "One Be has 8 Ni at 2.41 Å, and lies on a site of Al, which in the perfect crystal has 8 neighbours at a mean 2.48 Å.", "nearest_atoms_Å": ["Be 0.00 0.00 0.00", "Ni -1.39 -1.39 -1.39", "Ni -1.39 -1.39 1.39", "Ni 1.39 -1.39 -1.39", "Ni 1.39 -1.39 1.39", "Ni -1.39 1.39 -1.39", "Ni 1.39 1.39 -1.39", "Ni -1.39 1.39 1.39", "Ni 1.39 1.39 1.39"]}, "Bader_charges_and_volumes_in_PBEsol": "Be +1.28 e and 3.6 Å³; the perfect host's Al +1.74 e and 6.2 Å³; the perfect host's Ni -1.74 e and 17.2 Å³", "elastic_dipole_eV": {"PBEsol": [-5.7, -5.7, -5.7, 0.0, 0.0, 0.0], "r²SCAN": [-5.7, -5.7, -5.7, 0.0, 0.0, 0.0], "RPBE": [-5.2, -5.2, -5.2, 0.0, 0.0, 0.0]}, "relaxation_volume_Å3": {"PBEsol": -5.3, "r²SCAN": -5.2, "RPBE": -5.6}, "slopes_of_the_formation_energy": {"meV_per_%_of_biaxial_strain": {"(0 0 1)": {"PBEsol": 40, "r²SCAN": 41, "RPBE": 36}}, "meV_per_%_of_strain_under_uniaxial_stress": {"[1 0 0]": {"PBEsol": 12, "r²SCAN": 13, "RPBE": 11}}}, "agreement_of_the_methods": "Each of the defect's volumes and slopes has 3 methods. Of the 3 that aren't close to zero, they agree on every sign, and their range is a median 14% of the largest size.", "series_in_PBEsol": {"hydrostatic_pressure": {"volume_change_%": [-1.5, 0.0, 1.5], "pressure_GPa": [2.68, 0.0, -2.5], "defect": {"change_in_formation_energy_meV": [-88, 0, 84], "mean_distance_from_Be_to_its_8_nearest_Ni_Å": [2.394, 2.407, 2.419]}}, "biaxial_strain_on_(0 0 1)": {"strain_%": [-2.0, -1.0, 0.0, 1.0, 2.0], "stress_GPa": [-3.42, -1.75, 0.0, 1.86, 3.87], "volume_change_per_unit_strain": 0.69, "defect": {"change_in_formation_energy_meV": [-100, -44, 0, 35, 63], "mean_distance_from_Be_to_its_8_nearest_Ni_Å": [2.395, 2.401, 2.407, 2.412, 2.418]}}, "uniaxial_stress_along_[1 0 0]": {"strain_%": [-1.0, 0.0, 1.0], "stress_GPa": [-1.16, 0.0, 1.02], "volume_change_per_unit_strain": 0.21, "defect": {"change_in_formation_energy_meV": [-14, 0, 10], "mean_distance_from_Be_to_its_8_nearest_Ni_Å": [2.405, 2.407, 2.408]}}}, "run_times": ["PBEsol relaxation, in the DFT code (128 atoms): 45 s on 32 vCPUs (AMD EPYC 9755).", "PBEsol relaxation and search for lower states of the perfect supercell, in the DFT code (128 atoms): 56 s on 32 vCPUs (AMD EPYC).", "PBEsol relaxation and search for lower states, in the DFT code (128 atoms): 185 s on 32 vCPUs (AMD EPYC).", "PBEsol relaxations and searches for lower states under strain of the perfect supercell, in the DFT code, 3 runs (128 atoms): 116 to 393 s each on 32 vCPUs (AMD EPYC).", "PBEsol relaxations and searches for lower states under strain, in the DFT code, 3 runs (128 atoms): 177 to 1,006 s each on 32 vCPUs (AMD EPYC, AMD EPYC 9755).", "r²SCAN relaxation and search for lower states of the perfect supercell, in the DFT code (128 atoms): 123 s on 32 vCPUs (AMD EPYC).", "r²SCAN relaxation and search for lower states, in the DFT code (128 atoms): 716 s on 32 vCPUs (Intel Xeon).", "RPBE relaxation and search for lower states of the perfect supercell, in the DFT code (128 atoms): 76 s on 32 vCPUs (AMD EPYC).", "RPBE relaxation and search for lower states, in the DFT code (128 atoms): 169 s on 32 vCPUs (AMD EPYC 9755)."]}